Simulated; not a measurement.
{"formula": "C26H32N2", "space_group": "P-1", "property": "band gap under pressure", "method": {"name": "r²SCAN+rVV10, from cells of slightly less and more volume with the shape and atoms relaxed, at 0 K", "program": "dft", "known_error": "In our tests of r²SCAN on nine mostly stiff crystals without moments, the gap's dE/d ln V was on average 1.0 eV from the measured one and its dE/dP 7 meV per GPa, though a soft crystal's error per GPa can be many times that."}, "notes": ["Its molecules, chains or layers are only weakly bound to one another, so the modulus, and any slope per GPa, is rough."], "caution": "Some of these results are doubtful; see the notes after them.", "values": {"gap_slope_with_pressure_meV_per_GPa": -47.1, "gap_slope_with_log_volume_eV": 0.58, "least_direct_gap_slope_with_log_volume_eV": 0.34, "hydrostatic_bulk_modulus_GPa": 12.3}, "structure": {"cell": {"a": 7.413, "b": 7.858, "c": 8.997, "alpha": 102.52, "beta": 103.04, "gamma": 97.11}, "sites": [["C", "2i", 0.014, 0.2669, 0.2022], ["C", "2i", 0.0141, 0.4653, 0.2501], ["C", "2i", 0.1638, 0.5839, 0.2077], ["C", "2i", 0.198, 0.1316, 0.6697], ["C", "2i", 0.2048, 0.2128, 0.253], ["C", "2i", 0.2448, 0.175, 0.831], ["C", "2i", 0.2805, 0.0018, 0.5864], ["C", "2i", 0.3639, 0.5817, 0.2993], ["C", "2i", 0.3749, 0.0911, 0.9183], ["C", "2i", 0.4078, 0.9195, 0.6661], ["C", "2i", 0.4162, 0.1304, 0.0839], ["C", "2i", 0.4565, 0.4377, 0.221], ["C", "2i", 0.4593, 0.9594, 0.8337], ["H", "2i", 0.0374, 0.7831, 0.9263], ["H", "2i", 0.0353, 0.5069, 0.3786], ["H", "2i", 0.0853, 0.8013, 0.7471], ["H", "2i", 0.1263, 0.5116, 0.8018], ["H", "2i", 0.0979, 0.1964, 0.6049], ["H", "2i", 0.1375, 0.72, 0.2337], ["H", "2i", 0.152, 0.5455, 0.0807], ["H", "2i", 0.183, 0.0683, 0.2306], ["H", "2i", 0.1824, 0.2725, 0.8975], ["H", "2i", 0.2435, 0.9682, 0.4587], ["H", "2i", 0.2639, 0.2659, 0.3812], ["H", "2i", 0.3611, 0.5682, 0.4175], ["H", "2i", 0.4095, 0.5651, 0.6957], ["H", "2i", 0.4557, 0.708, 0.3162], ["H", "2i", 0.4701, 0.8212, 0.6012], ["H", "2i", 0.4952, 0.4732, 0.1194], ["N", "2i", 0.3344, 0.2642, 0.1633]], "relaxed_in": "r²SCAN+rVV10", "starting_structure": "a measured one from the Crystallography Open Database"}, "ground_state": {"method": "r²SCAN+rVV10", "program": "dft", "energy_above_hull_meV_per_atom": 129, "band_gap_eV": 1.85, "magnetic_order": "none"}, "notes_on_the_results": {"notes": ["With 2% less and more volume (steps of 0.02 in ln V), and the shape and atoms relaxed, the pressure changes by +0.27 and −0.22 GPa, which is a bulk modulus of 12.3 GPa. Each 1% of volume changes a by 0.32%, b by 0.34% and c by 0.41%, and the angles too.", "The r²SCAN+rVV10 gap changes by −12 meV when squeezed and by +11 meV when stretched, so dE/d ln V is 0.58 eV and dE/dP is −47.1 meV per GPa.", "The least direct gap changes by −7 meV when squeezed and by +7 meV when stretched, so its dE/d ln V is 0.34 eV and its dE/dP is −27.9 meV per GPa.", "A slope of under 1 eV in the volume is within the method's error, so even its sign is unsure.", "The remaining notes are on the crystal's structure and ground state.", "In our tests on crystals of molecules, so narrow a gap in r²SCAN+rVV10 was typically 25 to 40% narrower than HSE06's, which may itself be too narrow."]}, "run_times": {"this_property": ["r²SCAN+rVV10 relaxation in a fixed cell, 11 runs (60 atoms, 96 k-points): from 30 s (1 step) to 2.3 min (8 steps) on 16 vCPUs (Intel Xeon), summing to 14 min.", "r²SCAN+rVV10 single point with band energies, 3 runs (60 atoms, 18 k-points, bands at 55 k-points): 12 to 22 s each on 16 vCPUs (Intel Xeon), summing to 56 s.", "Together these used 4.1 vCPU-hours."]}}